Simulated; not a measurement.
{"series": "the N vacancy in a stack of Al₀.₂₅Ga₀.₇₅N on GaN(0001), by its depth at interface 2, the N face, (000-1), of GaN against Al₀.₂₅Ga₀.₇₅N", "what_changes": "its depth, and with it the local bonds and strain, and the potential of any built-in field, which in a glass is an accident of this small cell", "about": "These values are gathered from the members' own records, and the series may have further members that aren't given here. A pair of members is compared in the methods that have both. The methods disagree on it if two put it in opposite orders, each by more than any stated margin, and it's otherwise too close to tell if one is within that margin. Signs are counted likewise. A percentage is null where the mean size is within the margin. Agreement between methods doesn't show that they're right.", "quantities": [{"quantity": "the level +3/+2, in eV over the valence edge of GaN", "methods_and_checks": ["Plane-wave PAW DFT, with waves that fade out about a cutoff of 510 eV and end at 561, the one k-point (¼, ¼, ¼) and 0.01 eV of Gaussian smearing. The meta-GGA r²SCAN and the screened hybrid HSE06 each relaxed all the atoms, at a fixed lattice. Each cell is a periodic stack of 200 to 350 atoms or so, and a charge's images are corrected for in a model of layered dielectrics. Each charge has the lowest form that a search found near that site with the charge kept at the defect. Where a level lies outside the stack's gap, one of its charges is only metastable, and may lie several eV over a form that gives its carrier to the bands. A layer's band edges are calculated apart, in the same functional on a k-mesh, and lined up by the potential at its inner atoms. They are the bulk material's, and lack a thin layer's confinement, though a monolayer's are those of the lone sheet. A crystal's have r²SCAN's shift from spin–orbit coupling, which nothing else has, and a glass's lie in the tails of its bands. Against 10 measured levels of dangling bonds at Si and SiC under SiO₂, HSE06 was 0.58 eV off on average (28% of the gap). That failed our check, as it did no better between like cases than predicting no change. On Si its +1/0 levels were on average 0.31 eV too low (28%), and its 0/−1 levels 0.13 eV too high (12%). On SiC those of a C adatom over a second-layer C, which may not be the measured centre, were 2.01 eV too high (62%). Against 46 measured levels of main-group defects in bulk crystals, placed in the middle of such stacks' channels, HSE06 gave a value for 43, and was 0.13 eV off on average (7% of the gap). That missed our marks, but beat predicting no change between like cases. Against 24 measured levels of transition metals placed likewise, HSE06 was 0.18 eV off on average (13% of the gap). That passed our check. Against 7 measured valence offsets of heterojunctions, HSE06 was 0.12 eV off on average (23% of their size). That missed our marks, but beat predicting no change between like cases. HSE06's isotropic hyperfine couplings were a median of 22% from 9 measured ones. That missed our marks, but beat predicting no change between like cases."], "members": [{"member": "6.1 Å into the Al₀.₂₅Ga₀.₇₅N from interface 1, the Ga face, (0001), of GaN under Al₀.₂₅Ga₀.₇₅N (at N230, which was bonded to three Ga and one Al)", "note": "In HSE06 these two charges are never the lowest together. Its own record counts from the other face of GaN, whose edge differs by -0.11 eV in HSE06.", "HSE06": 0.44, "HISS": 0.83, "TASK": -0.06, "r²SCAN": -0.17}, {"member": "4.1 Å into the Al₀.₂₅Ga₀.₇₅N from interface 2, the N face, (000-1), of GaN against Al₀.₂₅Ga₀.₇₅N (at N266, which was bonded to three Ga and one Al)", "note": "In HSE06 these two charges are never the lowest together.", "HSE06": 0.47, "HISS": 0.86, "TASK": -0.03, "r²SCAN": -0.13}, {"member": "1.6 Å into the Al₀.₂₅Ga₀.₇₅N from interface 2, the N face, (000-1), of GaN against Al₀.₂₅Ga₀.₇₅N (at N294, which was bonded to three Ga and one Al)", "note": "In HSE06 these two charges are never the lowest together.", "HSE06": 0.5, "HISS": 0.89, "TASK": 0.01, "r²SCAN": -0.1}, {"member": "0.9 Å into the GaN from interface 2, the N face, (000-1), of GaN against Al₀.₂₅Ga₀.₇₅N (at N3, which was bonded to three Ga and one Al)", "note": "In HSE06 these two charges are never the lowest together.", "HSE06": 0.63, "HISS": 1.03, "TASK": 0.21, "r²SCAN": 0.04}, {"member": "3.6 Å into the GaN from interface 2, the N face, (000-1), of GaN against Al₀.₂₅Ga₀.₇₅N (at N39, which was bonded to four Ga)", "note": "In HSE06 these two charges are never the lowest together.", "HSE06": 0.53, "HISS": 0.93, "TASK": 0.06, "r²SCAN": -0.06}, {"member": "6.2 Å into the GaN from interface 2, the N face, (000-1), of GaN against Al₀.₂₅Ga₀.₇₅N (at N67, which was bonded to four Ga)", "note": "In HSE06 these two charges are never the lowest together.", "HSE06": 0.49, "HISS": 0.9, "TASK": 0.04, "r²SCAN": -0.09}], "agreement": {"margin": 0.05, "HISS against HSE06": {"on_each_member's_sign": {"agree": 6, "disagree": 0}, "on_each_pair's_order": {"agree": 8, "disagree": 0, "too_close_to_tell": 7}, "mean_difference": 0.397, "mean_absolute_difference_as_percent_of_the_mean_size": 77.8, "mean_absolute_difference_in_changes_between_members_as_percent_of_their_mean_size": 12.3}, "TASK against HSE06": {"on_each_member's_sign": {"agree": 2, "disagree": 1, "too_close_to_tell": 3}, "on_each_pair's_order": {"agree": 8, "disagree": 0, "too_close_to_tell": 7}, "mean_difference": -0.472, "mean_absolute_difference_as_percent_of_the_mean_size": 92.5, "mean_absolute_difference_in_changes_between_members_as_percent_of_their_mean_size": 50.0}, "r²SCAN against HSE06": {"on_each_member's_sign": {"agree": 0, "disagree": 5, "too_close_to_tell": 1}, "on_each_pair's_order": {"agree": 8, "disagree": 0, "too_close_to_tell": 7}, "mean_difference": -0.595, "mean_absolute_difference_as_percent_of_the_mean_size": 116.7, "mean_absolute_difference_in_changes_between_members_as_percent_of_their_mean_size": 16.7}}}, {"quantity": "the level +3/+1, in eV over the valence edge of GaN", "methods_and_checks": ["Plane-wave PAW DFT, with waves that fade out about a cutoff of 510 eV and end at 561, the one k-point (¼, ¼, ¼) and 0.01 eV of Gaussian smearing. The meta-GGA r²SCAN and the screened hybrid HSE06 each relaxed all the atoms, at a fixed lattice. Each cell is a periodic stack of 200 to 350 atoms or so, and a charge's images are corrected for in a model of layered dielectrics. Each charge has the lowest form that a search found near that site with the charge kept at the defect. Where a level lies outside the stack's gap, one of its charges is only metastable, and may lie several eV over a form that gives its carrier to the bands. A layer's band edges are calculated apart, in the same functional on a k-mesh, and lined up by the potential at its inner atoms. They are the bulk material's, and lack a thin layer's confinement, though a monolayer's are those of the lone sheet. A crystal's have r²SCAN's shift from spin–orbit coupling, which nothing else has, and a glass's lie in the tails of its bands. Against 10 measured levels of dangling bonds at Si and SiC under SiO₂, HSE06 was 0.58 eV off on average (28% of the gap). That failed our check, as it did no better between like cases than predicting no change. On Si its +1/0 levels were on average 0.31 eV too low (28%), and its 0/−1 levels 0.13 eV too high (12%). On SiC those of a C adatom over a second-layer C, which may not be the measured centre, were 2.01 eV too high (62%). Against 46 measured levels of main-group defects in bulk crystals, placed in the middle of such stacks' channels, HSE06 gave a value for 43, and was 0.13 eV off on average (7% of the gap). That missed our marks, but beat predicting no change between like cases. Against 24 measured levels of transition metals placed likewise, HSE06 was 0.18 eV off on average (13% of the gap). That passed our check. Against 7 measured valence offsets of heterojunctions, HSE06 was 0.12 eV off on average (23% of their size). That missed our marks, but beat predicting no change between like cases. HSE06's isotropic hyperfine couplings were a median of 22% from 9 measured ones. That missed our marks, but beat predicting no change between like cases."], "members": [{"member": "6.1 Å into the Al₀.₂₅Ga₀.₇₅N from interface 1, the Ga face, (0001), of GaN under Al₀.₂₅Ga₀.₇₅N (at N230, which was bonded to three Ga and one Al)", "note": "Its own record counts from the other face of GaN, whose edge differs by -0.11 eV in HSE06.", "HSE06": 0.39, "HISS": 0.8, "TASK": -0.15, "r²SCAN": -0.18}, {"member": "4.1 Å into the Al₀.₂₅Ga₀.₇₅N from interface 2, the N face, (000-1), of GaN against Al₀.₂₅Ga₀.₇₅N (at N266, which was bonded to three Ga and one Al)", "HSE06": 0.42, "HISS": 0.84, "TASK": -0.12, "r²SCAN": -0.14}, {"member": "1.6 Å into the Al₀.₂₅Ga₀.₇₅N from interface 2, the N face, (000-1), of GaN against Al₀.₂₅Ga₀.₇₅N (at N294, which was bonded to three Ga and one Al)", "HSE06": 0.44, "HISS": 0.86, "TASK": -0.09, "r²SCAN": -0.11}, {"member": "0.9 Å into the GaN from interface 2, the N face, (000-1), of GaN against Al₀.₂₅Ga₀.₇₅N (at N3, which was bonded to three Ga and one Al)", "HSE06": 0.53, "HISS": 0.95, "TASK": 0.05, "r²SCAN": -0.02}, {"member": "3.6 Å into the GaN from interface 2, the N face, (000-1), of GaN against Al₀.₂₅Ga₀.₇₅N (at N39, which was bonded to four Ga)", "HSE06": 0.47, "HISS": 0.89, "TASK": -0.03, "r²SCAN": -0.09}, {"member": "6.2 Å into the GaN from interface 2, the N face, (000-1), of GaN against Al₀.₂₅Ga₀.₇₅N (at N67, which was bonded to four Ga)", "HSE06": 0.45, "HISS": 0.87, "TASK": -0.05, "r²SCAN": -0.1}], "agreement": {"margin": 0.05, "HISS against HSE06": {"on_each_member's_sign": {"agree": 6, "disagree": 0}, "on_each_pair's_order": {"agree": 7, "disagree": 0, "too_close_to_tell": 8}, "mean_difference": 0.418, "mean_absolute_difference_as_percent_of_the_mean_size": 93.0, "mean_absolute_difference_in_changes_between_members_as_percent_of_their_mean_size": 5.8}, "TASK against HSE06": {"on_each_member's_sign": {"agree": 0, "disagree": 3, "too_close_to_tell": 3}, "on_each_pair's_order": {"agree": 7, "disagree": 0, "too_close_to_tell": 8}, "mean_difference": -0.515, "mean_absolute_difference_as_percent_of_the_mean_size": 114.4, "mean_absolute_difference_in_changes_between_members_as_percent_of_their_mean_size": 52.3}, "r²SCAN against HSE06": {"on_each_member's_sign": {"agree": 0, "disagree": 5, "too_close_to_tell": 1}, "on_each_pair's_order": {"agree": 7, "disagree": 0, "too_close_to_tell": 8}, "mean_difference": -0.557, "mean_absolute_difference_as_percent_of_the_mean_size": 123.7, "mean_absolute_difference_in_changes_between_members_as_percent_of_their_mean_size": 16.3}}}, {"quantity": "the level +2/+1, in eV over the valence edge of GaN", "methods_and_checks": ["Plane-wave PAW DFT, with waves that fade out about a cutoff of 510 eV and end at 561, the one k-point (¼, ¼, ¼) and 0.01 eV of Gaussian smearing. The meta-GGA r²SCAN and the screened hybrid HSE06 each relaxed all the atoms, at a fixed lattice. Each cell is a periodic stack of 200 to 350 atoms or so, and a charge's images are corrected for in a model of layered dielectrics. Each charge has the lowest form that a search found near that site with the charge kept at the defect. Where a level lies outside the stack's gap, one of its charges is only metastable, and may lie several eV over a form that gives its carrier to the bands. A layer's band edges are calculated apart, in the same functional on a k-mesh, and lined up by the potential at its inner atoms. They are the bulk material's, and lack a thin layer's confinement, though a monolayer's are those of the lone sheet. A crystal's have r²SCAN's shift from spin–orbit coupling, which nothing else has, and a glass's lie in the tails of its bands. Against 10 measured levels of dangling bonds at Si and SiC under SiO₂, HSE06 was 0.58 eV off on average (28% of the gap). That failed our check, as it did no better between like cases than predicting no change. On Si its +1/0 levels were on average 0.31 eV too low (28%), and its 0/−1 levels 0.13 eV too high (12%). On SiC those of a C adatom over a second-layer C, which may not be the measured centre, were 2.01 eV too high (62%). Against 46 measured levels of main-group defects in bulk crystals, placed in the middle of such stacks' channels, HSE06 gave a value for 43, and was 0.13 eV off on average (7% of the gap). That missed our marks, but beat predicting no change between like cases. Against 24 measured levels of transition metals placed likewise, HSE06 was 0.18 eV off on average (13% of the gap). That passed our check. Against 7 measured valence offsets of heterojunctions, HSE06 was 0.12 eV off on average (23% of their size). That missed our marks, but beat predicting no change between like cases. HSE06's isotropic hyperfine couplings were a median of 22% from 9 measured ones. That missed our marks, but beat predicting no change between like cases."], "members": [{"member": "6.1 Å into the Al₀.₂₅Ga₀.₇₅N from interface 1, the Ga face, (0001), of GaN under Al₀.₂₅Ga₀.₇₅N (at N230, which was bonded to three Ga and one Al)", "note": "In HSE06 these two charges are never the lowest together. Its own record counts from the other face of GaN, whose edge differs by -0.11 eV in HSE06.", "HSE06": 0.34, "HISS": 0.78, "TASK": -0.24, "r²SCAN": -0.19}, {"member": "4.1 Å into the Al₀.₂₅Ga₀.₇₅N from interface 2, the N face, (000-1), of GaN against Al₀.₂₅Ga₀.₇₅N (at N266, which was bonded to three Ga and one Al)", "note": "In HSE06 these two charges are never the lowest together.", "HSE06": 0.37, "HISS": 0.81, "TASK": -0.21, "r²SCAN": -0.15}, {"member": "1.6 Å into the Al₀.₂₅Ga₀.₇₅N from interface 2, the N face, (000-1), of GaN against Al₀.₂₅Ga₀.₇₅N (at N294, which was bonded to three Ga and one Al)", "note": "In HSE06 these two charges are never the lowest together.", "HSE06": 0.39, "HISS": 0.83, "TASK": -0.18, "r²SCAN": -0.13}, {"member": "0.9 Å into the GaN from interface 2, the N face, (000-1), of GaN against Al₀.₂₅Ga₀.₇₅N (at N3, which was bonded to three Ga and one Al)", "note": "In HSE06 these two charges are never the lowest together.", "HSE06": 0.44, "HISS": 0.87, "TASK": -0.11, "r²SCAN": -0.09}, {"member": "3.6 Å into the GaN from interface 2, the N face, (000-1), of GaN against Al₀.₂₅Ga₀.₇₅N (at N39, which was bonded to four Ga)", "note": "In HSE06 these two charges are never the lowest together.", "HSE06": 0.42, "HISS": 0.85, "TASK": -0.13, "r²SCAN": -0.11}, {"member": "6.2 Å into the GaN from interface 2, the N face, (000-1), of GaN against Al₀.₂₅Ga₀.₇₅N (at N67, which was bonded to four Ga)", "note": "In HSE06 these two charges are never the lowest together.", "HSE06": 0.4, "HISS": 0.84, "TASK": -0.13, "r²SCAN": -0.12}], "agreement": {"margin": 0.05, "HISS against HSE06": {"on_each_member's_sign": {"agree": 6, "disagree": 0}, "on_each_pair's_order": {"agree": 4, "disagree": 0, "too_close_to_tell": 11}, "mean_difference": 0.437, "mean_absolute_difference_as_percent_of_the_mean_size": 111.0, "mean_absolute_difference_in_changes_between_members_as_percent_of_their_mean_size": null}, "TASK against HSE06": {"on_each_member's_sign": {"agree": 0, "disagree": 6}, "on_each_pair's_order": {"agree": 4, "disagree": 0, "too_close_to_tell": 11}, "mean_difference": -0.56, "mean_absolute_difference_as_percent_of_the_mean_size": 142.4, "mean_absolute_difference_in_changes_between_members_as_percent_of_their_mean_size": null}, "r²SCAN against HSE06": {"on_each_member's_sign": {"agree": 0, "disagree": 6}, "on_each_pair's_order": {"agree": 4, "disagree": 0, "too_close_to_tell": 11}, "mean_difference": -0.525, "mean_absolute_difference_as_percent_of_the_mean_size": 133.5, "mean_absolute_difference_in_changes_between_members_as_percent_of_their_mean_size": null}}}, {"quantity": "the level +1/0, in eV over the valence edge of GaN", "methods_and_checks": ["Plane-wave PAW DFT, with waves that fade out about a cutoff of 510 eV and end at 561, the one k-point (¼, ¼, ¼) and 0.01 eV of Gaussian smearing. The meta-GGA r²SCAN and the screened hybrid HSE06 each relaxed all the atoms, at a fixed lattice. Each cell is a periodic stack of 200 to 350 atoms or so, and a charge's images are corrected for in a model of layered dielectrics. Each charge has the lowest form that a search found near that site with the charge kept at the defect. Where a level lies outside the stack's gap, one of its charges is only metastable, and may lie several eV over a form that gives its carrier to the bands. A layer's band edges are calculated apart, in the same functional on a k-mesh, and lined up by the potential at its inner atoms. They are the bulk material's, and lack a thin layer's confinement, though a monolayer's are those of the lone sheet. A crystal's have r²SCAN's shift from spin–orbit coupling, which nothing else has, and a glass's lie in the tails of its bands. Against 10 measured levels of dangling bonds at Si and SiC under SiO₂, HSE06 was 0.58 eV off on average (28% of the gap). That failed our check, as it did no better between like cases than predicting no change. On Si its +1/0 levels were on average 0.31 eV too low (28%), and its 0/−1 levels 0.13 eV too high (12%). On SiC those of a C adatom over a second-layer C, which may not be the measured centre, were 2.01 eV too high (62%). Against 46 measured levels of main-group defects in bulk crystals, placed in the middle of such stacks' channels, HSE06 gave a value for 43, and was 0.13 eV off on average (7% of the gap). That missed our marks, but beat predicting no change between like cases. Against 24 measured levels of transition metals placed likewise, HSE06 was 0.18 eV off on average (13% of the gap). That passed our check. Against 7 measured valence offsets of heterojunctions, HSE06 was 0.12 eV off on average (23% of their size). That missed our marks, but beat predicting no change between like cases. HSE06's isotropic hyperfine couplings were a median of 22% from 9 measured ones. That missed our marks, but beat predicting no change between like cases."], "members": [{"member": "6.1 Å into the Al₀.₂₅Ga₀.₇₅N from interface 1, the Ga face, (0001), of GaN under Al₀.₂₅Ga₀.₇₅N (at N230, which was bonded to three Ga and one Al)", "note": "Its own record counts from the other face of GaN, whose edge differs by -0.11 eV in HSE06.", "HSE06": 3.04, "HISS": 3.53, "TASK": 2.64, "r²SCAN": 2.38}, {"member": "4.1 Å into the Al₀.₂₅Ga₀.₇₅N from interface 2, the N face, (000-1), of GaN against Al₀.₂₅Ga₀.₇₅N (at N266, which was bonded to three Ga and one Al)", "HSE06": 3.09, "HISS": 3.58, "TASK": 2.69, "r²SCAN": 2.43}, {"member": "1.6 Å into the Al₀.₂₅Ga₀.₇₅N from interface 2, the N face, (000-1), of GaN against Al₀.₂₅Ga₀.₇₅N (at N294, which was bonded to three Ga and one Al)", "HSE06": 3.12, "HISS": 3.61, "TASK": 2.72, "r²SCAN": 2.47}, {"member": "0.9 Å into the GaN from interface 2, the N face, (000-1), of GaN against Al₀.₂₅Ga₀.₇₅N (at N3, which was bonded to three Ga and one Al)", "HSE06": 3.19, "HISS": 3.68, "TASK": 2.78, "r²SCAN": 2.52}, {"member": "3.6 Å into the GaN from interface 2, the N face, (000-1), of GaN against Al₀.₂₅Ga₀.₇₅N (at N39, which was bonded to four Ga)", "HSE06": 3.08, "HISS": 3.58, "TASK": 2.66, "r²SCAN": 2.41}, {"member": "6.2 Å into the GaN from interface 2, the N face, (000-1), of GaN against Al₀.₂₅Ga₀.₇₅N (at N67, which was bonded to four Ga)", "HSE06": 3.1, "HISS": 3.61, "TASK": 2.69, "r²SCAN": 2.44}], "agreement": {"margin": 0.05, "HISS against HSE06": {"on_each_member's_sign": {"agree": 6, "disagree": 0}, "on_each_pair's_order": {"agree": 7, "disagree": 0, "too_close_to_tell": 8}, "mean_difference": 0.495, "mean_absolute_difference_as_percent_of_the_mean_size": 16.0, "mean_absolute_difference_in_changes_between_members_as_percent_of_their_mean_size": 14.8}, "TASK against HSE06": {"on_each_member's_sign": {"agree": 6, "disagree": 0}, "on_each_pair's_order": {"agree": 6, "disagree": 0, "too_close_to_tell": 9}, "mean_difference": -0.407, "mean_absolute_difference_as_percent_of_the_mean_size": 13.1, "mean_absolute_difference_in_changes_between_members_as_percent_of_their_mean_size": 15.9}, "r²SCAN against HSE06": {"on_each_member's_sign": {"agree": 6, "disagree": 0}, "on_each_pair's_order": {"agree": 6, "disagree": 0, "too_close_to_tell": 9}, "mean_difference": -0.662, "mean_absolute_difference_as_percent_of_the_mean_size": 21.3, "mean_absolute_difference_in_changes_between_members_as_percent_of_their_mean_size": 14.8}}}, {"quantity": "the level 0/−1, in eV over the valence edge of GaN", "methods_and_checks": ["Plane-wave PAW DFT, with waves that fade out about a cutoff of 510 eV and end at 561, the one k-point (¼, ¼, ¼) and 0.01 eV of Gaussian smearing. The meta-GGA r²SCAN and the screened hybrid HSE06 each relaxed all the atoms, at a fixed lattice. Each cell is a periodic stack of 200 to 350 atoms or so, and a charge's images are corrected for in a model of layered dielectrics. Each charge has the lowest form that a search found near that site with the charge kept at the defect. Where a level lies outside the stack's gap, one of its charges is only metastable, and may lie several eV over a form that gives its carrier to the bands. A layer's band edges are calculated apart, in the same functional on a k-mesh, and lined up by the potential at its inner atoms. They are the bulk material's, and lack a thin layer's confinement, though a monolayer's are those of the lone sheet. A crystal's have r²SCAN's shift from spin–orbit coupling, which nothing else has, and a glass's lie in the tails of its bands. Against 10 measured levels of dangling bonds at Si and SiC under SiO₂, HSE06 was 0.58 eV off on average (28% of the gap). That failed our check, as it did no better between like cases than predicting no change. On Si its +1/0 levels were on average 0.31 eV too low (28%), and its 0/−1 levels 0.13 eV too high (12%). On SiC those of a C adatom over a second-layer C, which may not be the measured centre, were 2.01 eV too high (62%). Against 46 measured levels of main-group defects in bulk crystals, placed in the middle of such stacks' channels, HSE06 gave a value for 43, and was 0.13 eV off on average (7% of the gap). That missed our marks, but beat predicting no change between like cases. Against 24 measured levels of transition metals placed likewise, HSE06 was 0.18 eV off on average (13% of the gap). That passed our check. Against 7 measured valence offsets of heterojunctions, HSE06 was 0.12 eV off on average (23% of their size). That missed our marks, but beat predicting no change between like cases. HSE06's isotropic hyperfine couplings were a median of 22% from 9 measured ones. That missed our marks, but beat predicting no change between like cases."], "members": [{"member": "6.1 Å into the Al₀.₂₅Ga₀.₇₅N from interface 1, the Ga face, (0001), of GaN under Al₀.₂₅Ga₀.₇₅N (at N230, which was bonded to three Ga and one Al)", "note": "Its own record counts from the other face of GaN, whose edge differs by -0.11 eV in HSE06.", "HSE06": 3.2, "HISS": 3.71, "TASK": 2.81, "r²SCAN": 2.65}, {"member": "4.1 Å into the Al₀.₂₅Ga₀.₇₅N from interface 2, the N face, (000-1), of GaN against Al₀.₂₅Ga₀.₇₅N (at N266, which was bonded to three Ga and one Al)", "HSE06": 3.26, "HISS": 3.77, "TASK": 2.86, "r²SCAN": 2.71}, {"member": "1.6 Å into the Al₀.₂₅Ga₀.₇₅N from interface 2, the N face, (000-1), of GaN against Al₀.₂₅Ga₀.₇₅N (at N294, which was bonded to three Ga and one Al)", "HSE06": 3.28, "HISS": 3.78, "TASK": 2.88, "r²SCAN": 2.72}, {"member": "0.9 Å into the GaN from interface 2, the N face, (000-1), of GaN against Al₀.₂₅Ga₀.₇₅N (at N3, which was bonded to three Ga and one Al)", "HSE06": 3.34, "HISS": 3.85, "TASK": 2.94, "r²SCAN": 2.78}, {"member": "3.6 Å into the GaN from interface 2, the N face, (000-1), of GaN against Al₀.₂₅Ga₀.₇₅N (at N39, which was bonded to four Ga)", "HSE06": 3.15, "HISS": 3.64, "TASK": 2.7, "r²SCAN": 2.57}, {"member": "6.2 Å into the GaN from interface 2, the N face, (000-1), of GaN against Al₀.₂₅Ga₀.₇₅N (at N67, which was bonded to four Ga)", "HSE06": 3.17, "HISS": 3.67, "TASK": 2.72, "r²SCAN": 2.59}], "agreement": {"margin": 0.05, "HISS against HSE06": {"on_each_member's_sign": {"agree": 6, "disagree": 0}, "on_each_pair's_order": {"agree": 11, "disagree": 0, "too_close_to_tell": 4}, "mean_difference": 0.503, "mean_absolute_difference_as_percent_of_the_mean_size": 15.6, "mean_absolute_difference_in_changes_between_members_as_percent_of_their_mean_size": 10.4}, "TASK against HSE06": {"on_each_member's_sign": {"agree": 6, "disagree": 0}, "on_each_pair's_order": {"agree": 10, "disagree": 0, "too_close_to_tell": 5}, "mean_difference": -0.415, "mean_absolute_difference_as_percent_of_the_mean_size": 12.8, "mean_absolute_difference_in_changes_between_members_as_percent_of_their_mean_size": 33.6}, "r²SCAN against HSE06": {"on_each_member's_sign": {"agree": 6, "disagree": 0}, "on_each_pair's_order": {"agree": 11, "disagree": 0, "too_close_to_tell": 4}, "mean_difference": -0.563, "mean_absolute_difference_as_percent_of_the_mean_size": 17.4, "mean_absolute_difference_in_changes_between_members_as_percent_of_their_mean_size": 17.9}}}, {"quantity": "the formation energy of charge +3, in eV, with atoms exchanged with their elements and the Fermi level at the valence edge of GaN", "methods_and_checks": ["Plane-wave PAW DFT, with waves that fade out about a cutoff of 510 eV and end at 561, the one k-point (¼, ¼, ¼) and 0.01 eV of Gaussian smearing. The meta-GGA r²SCAN and the screened hybrid HSE06 each relaxed all the atoms, at a fixed lattice. Each cell is a periodic stack of 200 to 350 atoms or so, and a charge's images are corrected for in a model of layered dielectrics. Each charge has the lowest form that a search found near that site with the charge kept at the defect. Where a level lies outside the stack's gap, one of its charges is only metastable, and may lie several eV over a form that gives its carrier to the bands. A layer's band edges are calculated apart, in the same functional on a k-mesh, and lined up by the potential at its inner atoms. They are the bulk material's, and lack a thin layer's confinement, though a monolayer's are those of the lone sheet. A crystal's have r²SCAN's shift from spin–orbit coupling, which nothing else has, and a glass's lie in the tails of its bands. Against 10 measured levels of dangling bonds at Si and SiC under SiO₂, HSE06 was 0.58 eV off on average (28% of the gap). That failed our check, as it did no better between like cases than predicting no change. On Si its +1/0 levels were on average 0.31 eV too low (28%), and its 0/−1 levels 0.13 eV too high (12%). On SiC those of a C adatom over a second-layer C, which may not be the measured centre, were 2.01 eV too high (62%). Against 46 measured levels of main-group defects in bulk crystals, placed in the middle of such stacks' channels, HSE06 gave a value for 43, and was 0.13 eV off on average (7% of the gap). That missed our marks, but beat predicting no change between like cases. Against 24 measured levels of transition metals placed likewise, HSE06 was 0.18 eV off on average (13% of the gap). That passed our check. Against 7 measured valence offsets of heterojunctions, HSE06 was 0.12 eV off on average (23% of their size). That missed our marks, but beat predicting no change between like cases. HSE06's isotropic hyperfine couplings were a median of 22% from 9 measured ones. That missed our marks, but beat predicting no change between like cases."], "members": [{"member": "6.1 Å into the Al₀.₂₅Ga₀.₇₅N from interface 1, the Ga face, (0001), of GaN under Al₀.₂₅Ga₀.₇₅N (at N230, which was bonded to three Ga and one Al)", "note": "Its own record counts from the other face of GaN, whose edge differs by -0.11 eV in HSE06.", "HSE06": 0.77, "HISS": -0.06, "r²SCAN": 2.68}, {"member": "4.1 Å into the Al₀.₂₅Ga₀.₇₅N from interface 2, the N face, (000-1), of GaN against Al₀.₂₅Ga₀.₇₅N (at N266, which was bonded to three Ga and one Al)", "HSE06": 0.7, "HISS": -0.13, "r²SCAN": 2.59}, {"member": "1.6 Å into the Al₀.₂₅Ga₀.₇₅N from interface 2, the N face, (000-1), of GaN against Al₀.₂₅Ga₀.₇₅N (at N294, which was bonded to three Ga and one Al)", "HSE06": 0.61, "HISS": -0.22, "r²SCAN": 2.5}, {"member": "0.9 Å into the GaN from interface 2, the N face, (000-1), of GaN against Al₀.₂₅Ga₀.₇₅N (at N3, which was bonded to three Ga and one Al)", "HSE06": 0.38, "HISS": -0.45, "r²SCAN": 2.25}, {"member": "3.6 Å into the GaN from interface 2, the N face, (000-1), of GaN against Al₀.₂₅Ga₀.₇₅N (at N39, which was bonded to four Ga)", "HSE06": 0.14, "HISS": -0.68, "r²SCAN": 2.01}, {"member": "6.2 Å into the GaN from interface 2, the N face, (000-1), of GaN against Al₀.₂₅Ga₀.₇₅N (at N67, which was bonded to four Ga)", "HSE06": 0.18, "HISS": -0.65, "r²SCAN": 2.03}], "agreement": {"margin": 0.05, "all methods": {"on_each_member's_sign": {"agree": 0, "disagree": 6}, "on_each_pair's_order": {"agree": 14, "disagree": 0, "too_close_to_tell": 1}}, "HISS against HSE06": {"on_each_member's_sign": {"agree": 0, "disagree": 6}, "on_each_pair's_order": {"agree": 14, "disagree": 0, "too_close_to_tell": 1}, "mean_difference": -0.828, "mean_absolute_difference_as_percent_of_the_mean_size": 178.8, "mean_absolute_difference_in_changes_between_members_as_percent_of_their_mean_size": 1.0}, "r²SCAN against HSE06": {"on_each_member's_sign": {"agree": 6, "disagree": 0}, "on_each_pair's_order": {"agree": 14, "disagree": 0, "too_close_to_tell": 1}, "mean_difference": 1.88, "mean_absolute_difference_as_percent_of_the_mean_size": 405.8, "mean_absolute_difference_in_changes_between_members_as_percent_of_their_mean_size": 7.7}}}, {"quantity": "the formation energy of charge +2, in eV, with atoms exchanged with their elements and the Fermi level at the valence edge of GaN", "methods_and_checks": ["Plane-wave PAW DFT, with waves that fade out about a cutoff of 510 eV and end at 561, the one k-point (¼, ¼, ¼) and 0.01 eV of Gaussian smearing. The meta-GGA r²SCAN and the screened hybrid HSE06 each relaxed all the atoms, at a fixed lattice. Each cell is a periodic stack of 200 to 350 atoms or so, and a charge's images are corrected for in a model of layered dielectrics. Each charge has the lowest form that a search found near that site with the charge kept at the defect. Where a level lies outside the stack's gap, one of its charges is only metastable, and may lie several eV over a form that gives its carrier to the bands. A layer's band edges are calculated apart, in the same functional on a k-mesh, and lined up by the potential at its inner atoms. They are the bulk material's, and lack a thin layer's confinement, though a monolayer's are those of the lone sheet. A crystal's have r²SCAN's shift from spin–orbit coupling, which nothing else has, and a glass's lie in the tails of its bands. Against 10 measured levels of dangling bonds at Si and SiC under SiO₂, HSE06 was 0.58 eV off on average (28% of the gap). That failed our check, as it did no better between like cases than predicting no change. On Si its +1/0 levels were on average 0.31 eV too low (28%), and its 0/−1 levels 0.13 eV too high (12%). On SiC those of a C adatom over a second-layer C, which may not be the measured centre, were 2.01 eV too high (62%). Against 46 measured levels of main-group defects in bulk crystals, placed in the middle of such stacks' channels, HSE06 gave a value for 43, and was 0.13 eV off on average (7% of the gap). That missed our marks, but beat predicting no change between like cases. Against 24 measured levels of transition metals placed likewise, HSE06 was 0.18 eV off on average (13% of the gap). That passed our check. Against 7 measured valence offsets of heterojunctions, HSE06 was 0.12 eV off on average (23% of their size). That missed our marks, but beat predicting no change between like cases. HSE06's isotropic hyperfine couplings were a median of 22% from 9 measured ones. That missed our marks, but beat predicting no change between like cases."], "members": [{"member": "6.1 Å into the Al₀.₂₅Ga₀.₇₅N from interface 1, the Ga face, (0001), of GaN under Al₀.₂₅Ga₀.₇₅N (at N230, which was bonded to three Ga and one Al)", "note": "Its own record counts from the other face of GaN, whose edge differs by -0.11 eV in HSE06.", "HSE06": 1.21, "HISS": 0.77, "r²SCAN": 2.51}, {"member": "4.1 Å into the Al₀.₂₅Ga₀.₇₅N from interface 2, the N face, (000-1), of GaN against Al₀.₂₅Ga₀.₇₅N (at N266, which was bonded to three Ga and one Al)", "HSE06": 1.16, "HISS": 0.73, "r²SCAN": 2.46}, {"member": "1.6 Å into the Al₀.₂₅Ga₀.₇₅N from interface 2, the N face, (000-1), of GaN against Al₀.₂₅Ga₀.₇₅N (at N294, which was bonded to three Ga and one Al)", "HSE06": 1.1, "HISS": 0.68, "r²SCAN": 2.4}, {"member": "0.9 Å into the GaN from interface 2, the N face, (000-1), of GaN against Al₀.₂₅Ga₀.₇₅N (at N3, which was bonded to three Ga and one Al)", "HSE06": 1.0, "HISS": 0.58, "r²SCAN": 2.29}, {"member": "3.6 Å into the GaN from interface 2, the N face, (000-1), of GaN against Al₀.₂₅Ga₀.₇₅N (at N39, which was bonded to four Ga)", "HSE06": 0.67, "HISS": 0.26, "r²SCAN": 1.95}, {"member": "6.2 Å into the GaN from interface 2, the N face, (000-1), of GaN against Al₀.₂₅Ga₀.₇₅N (at N67, which was bonded to four Ga)", "HSE06": 0.67, "HISS": 0.25, "r²SCAN": 1.95}], "agreement": {"margin": 0.05, "all methods": {"on_each_member's_sign": {"agree": 6, "disagree": 0}, "on_each_pair's_order": {"agree": 12, "disagree": 0, "too_close_to_tell": 3}}, "HISS against HSE06": {"on_each_member's_sign": {"agree": 6, "disagree": 0}, "on_each_pair's_order": {"agree": 12, "disagree": 0, "too_close_to_tell": 3}, "mean_difference": -0.423, "mean_absolute_difference_as_percent_of_the_mean_size": 43.7, "mean_absolute_difference_in_changes_between_members_as_percent_of_their_mean_size": 4.2}, "r²SCAN against HSE06": {"on_each_member's_sign": {"agree": 6, "disagree": 0}, "on_each_pair's_order": {"agree": 13, "disagree": 0, "too_close_to_tell": 2}, "mean_difference": 1.29, "mean_absolute_difference_as_percent_of_the_mean_size": 133.4, "mean_absolute_difference_in_changes_between_members_as_percent_of_their_mean_size": 4.0}}}, {"quantity": "the formation energy of charge +1, in eV, with atoms exchanged with their elements and the Fermi level at the valence edge of GaN", "methods_and_checks": ["Plane-wave PAW DFT, with waves that fade out about a cutoff of 510 eV and end at 561, the one k-point (¼, ¼, ¼) and 0.01 eV of Gaussian smearing. The meta-GGA r²SCAN and the screened hybrid HSE06 each relaxed all the atoms, at a fixed lattice. Each cell is a periodic stack of 200 to 350 atoms or so, and a charge's images are corrected for in a model of layered dielectrics. Each charge has the lowest form that a search found near that site with the charge kept at the defect. Where a level lies outside the stack's gap, one of its charges is only metastable, and may lie several eV over a form that gives its carrier to the bands. A layer's band edges are calculated apart, in the same functional on a k-mesh, and lined up by the potential at its inner atoms. They are the bulk material's, and lack a thin layer's confinement, though a monolayer's are those of the lone sheet. A crystal's have r²SCAN's shift from spin–orbit coupling, which nothing else has, and a glass's lie in the tails of its bands. Against 10 measured levels of dangling bonds at Si and SiC under SiO₂, HSE06 was 0.58 eV off on average (28% of the gap). That failed our check, as it did no better between like cases than predicting no change. On Si its +1/0 levels were on average 0.31 eV too low (28%), and its 0/−1 levels 0.13 eV too high (12%). On SiC those of a C adatom over a second-layer C, which may not be the measured centre, were 2.01 eV too high (62%). Against 46 measured levels of main-group defects in bulk crystals, placed in the middle of such stacks' channels, HSE06 gave a value for 43, and was 0.13 eV off on average (7% of the gap). That missed our marks, but beat predicting no change between like cases. Against 24 measured levels of transition metals placed likewise, HSE06 was 0.18 eV off on average (13% of the gap). That passed our check. Against 7 measured valence offsets of heterojunctions, HSE06 was 0.12 eV off on average (23% of their size). That missed our marks, but beat predicting no change between like cases. HSE06's isotropic hyperfine couplings were a median of 22% from 9 measured ones. That missed our marks, but beat predicting no change between like cases."], "members": [{"member": "6.1 Å into the Al₀.₂₅Ga₀.₇₅N from interface 1, the Ga face, (0001), of GaN under Al₀.₂₅Ga₀.₇₅N (at N230, which was bonded to three Ga and one Al)", "note": "Its own record counts from the other face of GaN, whose edge differs by -0.11 eV in HSE06.", "HSE06": 1.54, "HISS": 1.56, "r²SCAN": 2.32}, {"member": "4.1 Å into the Al₀.₂₅Ga₀.₇₅N from interface 2, the N face, (000-1), of GaN against Al₀.₂₅Ga₀.₇₅N (at N266, which was bonded to three Ga and one Al)", "HSE06": 1.53, "HISS": 1.54, "r²SCAN": 2.31}, {"member": "1.6 Å into the Al₀.₂₅Ga₀.₇₅N from interface 2, the N face, (000-1), of GaN against Al₀.₂₅Ga₀.₇₅N (at N294, which was bonded to three Ga and one Al)", "HSE06": 1.5, "HISS": 1.51, "r²SCAN": 2.27}, {"member": "0.9 Å into the GaN from interface 2, the N face, (000-1), of GaN against Al₀.₂₅Ga₀.₇₅N (at N3, which was bonded to three Ga and one Al)", "HSE06": 1.44, "HISS": 1.45, "r²SCAN": 2.21}, {"member": "3.6 Å into the GaN from interface 2, the N face, (000-1), of GaN against Al₀.₂₅Ga₀.₇₅N (at N39, which was bonded to four Ga)", "HSE06": 1.09, "HISS": 1.11, "r²SCAN": 1.84}, {"member": "6.2 Å into the GaN from interface 2, the N face, (000-1), of GaN against Al₀.₂₅Ga₀.₇₅N (at N67, which was bonded to four Ga)", "HSE06": 1.08, "HISS": 1.1, "r²SCAN": 1.83}], "agreement": {"margin": 0.05, "all methods": {"on_each_member's_sign": {"agree": 6, "disagree": 0}, "on_each_pair's_order": {"agree": 11, "disagree": 0, "too_close_to_tell": 4}}, "HISS against HSE06": {"on_each_member's_sign": {"agree": 6, "disagree": 0}, "on_each_pair's_order": {"agree": 11, "disagree": 0, "too_close_to_tell": 4}, "mean_difference": 0.015, "mean_absolute_difference_as_percent_of_the_mean_size": 1.1, "mean_absolute_difference_in_changes_between_members_as_percent_of_their_mean_size": 2.4}, "r²SCAN against HSE06": {"on_each_member's_sign": {"agree": 6, "disagree": 0}, "on_each_pair's_order": {"agree": 11, "disagree": 0, "too_close_to_tell": 4}, "mean_difference": 0.767, "mean_absolute_difference_as_percent_of_the_mean_size": 56.2, "mean_absolute_difference_in_changes_between_members_as_percent_of_their_mean_size": 6.5}}}, {"quantity": "the formation energy of charge 0, in eV, with atoms exchanged with their elements", "methods_and_checks": ["Plane-wave PAW DFT, with waves that fade out about a cutoff of 510 eV and end at 561, the one k-point (¼, ¼, ¼) and 0.01 eV of Gaussian smearing. The meta-GGA r²SCAN and the screened hybrid HSE06 each relaxed all the atoms, at a fixed lattice. Each cell is a periodic stack of 200 to 350 atoms or so, and a charge's images are corrected for in a model of layered dielectrics. Each charge has the lowest form that a search found near that site with the charge kept at the defect. Where a level lies outside the stack's gap, one of its charges is only metastable, and may lie several eV over a form that gives its carrier to the bands. A layer's band edges are calculated apart, in the same functional on a k-mesh, and lined up by the potential at its inner atoms. They are the bulk material's, and lack a thin layer's confinement, though a monolayer's are those of the lone sheet. A crystal's have r²SCAN's shift from spin–orbit coupling, which nothing else has, and a glass's lie in the tails of its bands. Against 10 measured levels of dangling bonds at Si and SiC under SiO₂, HSE06 was 0.58 eV off on average (28% of the gap). That failed our check, as it did no better between like cases than predicting no change. On Si its +1/0 levels were on average 0.31 eV too low (28%), and its 0/−1 levels 0.13 eV too high (12%). On SiC those of a C adatom over a second-layer C, which may not be the measured centre, were 2.01 eV too high (62%). Against 46 measured levels of main-group defects in bulk crystals, placed in the middle of such stacks' channels, HSE06 gave a value for 43, and was 0.13 eV off on average (7% of the gap). That missed our marks, but beat predicting no change between like cases. Against 24 measured levels of transition metals placed likewise, HSE06 was 0.18 eV off on average (13% of the gap). That passed our check. Against 7 measured valence offsets of heterojunctions, HSE06 was 0.12 eV off on average (23% of their size). That missed our marks, but beat predicting no change between like cases. HSE06's isotropic hyperfine couplings were a median of 22% from 9 measured ones. That missed our marks, but beat predicting no change between like cases."], "members": [{"member": "6.1 Å into the Al₀.₂₅Ga₀.₇₅N from interface 1, the Ga face, (0001), of GaN under Al₀.₂₅Ga₀.₇₅N (at N230, which was bonded to three Ga and one Al)", "note": "Its own record counts from the other face of GaN, whose edge differs by -0.11 eV in HSE06.", "HSE06": 4.58, "HISS": 5.09, "r²SCAN": 4.71}, {"member": "4.1 Å into the Al₀.₂₅Ga₀.₇₅N from interface 2, the N face, (000-1), of GaN against Al₀.₂₅Ga₀.₇₅N (at N266, which was bonded to three Ga and one Al)", "HSE06": 4.62, "HISS": 5.12, "r²SCAN": 4.74}, {"member": "1.6 Å into the Al₀.₂₅Ga₀.₇₅N from interface 2, the N face, (000-1), of GaN against Al₀.₂₅Ga₀.₇₅N (at N294, which was bonded to three Ga and one Al)", "HSE06": 4.62, "HISS": 5.12, "r²SCAN": 4.74}, {"member": "0.9 Å into the GaN from interface 2, the N face, (000-1), of GaN against Al₀.₂₅Ga₀.₇₅N (at N3, which was bonded to three Ga and one Al)", "HSE06": 4.63, "HISS": 5.14, "r²SCAN": 4.73}, {"member": "3.6 Å into the GaN from interface 2, the N face, (000-1), of GaN against Al₀.₂₅Ga₀.₇₅N (at N39, which was bonded to four Ga)", "HSE06": 4.16, "HISS": 4.69, "r²SCAN": 4.25}, {"member": "6.2 Å into the GaN from interface 2, the N face, (000-1), of GaN against Al₀.₂₅Ga₀.₇₅N (at N67, which was bonded to four Ga)", "HSE06": 4.18, "HISS": 4.71, "r²SCAN": 4.26}], "agreement": {"margin": 0.05, "all methods": {"on_each_member's_sign": {"agree": 6, "disagree": 0}, "on_each_pair's_order": {"agree": 8, "disagree": 0, "too_close_to_tell": 7}}, "HISS against HSE06": {"on_each_member's_sign": {"agree": 6, "disagree": 0}, "on_each_pair's_order": {"agree": 8, "disagree": 0, "too_close_to_tell": 7}, "mean_difference": 0.513, "mean_absolute_difference_as_percent_of_the_mean_size": 11.5, "mean_absolute_difference_in_changes_between_members_as_percent_of_their_mean_size": 6.5}, "r²SCAN against HSE06": {"on_each_member's_sign": {"agree": 6, "disagree": 0}, "on_each_pair's_order": {"agree": 8, "disagree": 0, "too_close_to_tell": 7}, "mean_difference": 0.107, "mean_absolute_difference_as_percent_of_the_mean_size": 2.4, "mean_absolute_difference_in_changes_between_members_as_percent_of_their_mean_size": 9.7}}}, {"quantity": "the formation energy of charge −1, in eV, with atoms exchanged with their elements and the Fermi level at the valence edge of GaN", "methods_and_checks": ["Plane-wave PAW DFT, with waves that fade out about a cutoff of 510 eV and end at 561, the one k-point (¼, ¼, ¼) and 0.01 eV of Gaussian smearing. The meta-GGA r²SCAN and the screened hybrid HSE06 each relaxed all the atoms, at a fixed lattice. Each cell is a periodic stack of 200 to 350 atoms or so, and a charge's images are corrected for in a model of layered dielectrics. Each charge has the lowest form that a search found near that site with the charge kept at the defect. Where a level lies outside the stack's gap, one of its charges is only metastable, and may lie several eV over a form that gives its carrier to the bands. A layer's band edges are calculated apart, in the same functional on a k-mesh, and lined up by the potential at its inner atoms. They are the bulk material's, and lack a thin layer's confinement, though a monolayer's are those of the lone sheet. A crystal's have r²SCAN's shift from spin–orbit coupling, which nothing else has, and a glass's lie in the tails of its bands. Against 10 measured levels of dangling bonds at Si and SiC under SiO₂, HSE06 was 0.58 eV off on average (28% of the gap). That failed our check, as it did no better between like cases than predicting no change. On Si its +1/0 levels were on average 0.31 eV too low (28%), and its 0/−1 levels 0.13 eV too high (12%). On SiC those of a C adatom over a second-layer C, which may not be the measured centre, were 2.01 eV too high (62%). Against 46 measured levels of main-group defects in bulk crystals, placed in the middle of such stacks' channels, HSE06 gave a value for 43, and was 0.13 eV off on average (7% of the gap). That missed our marks, but beat predicting no change between like cases. Against 24 measured levels of transition metals placed likewise, HSE06 was 0.18 eV off on average (13% of the gap). That passed our check. Against 7 measured valence offsets of heterojunctions, HSE06 was 0.12 eV off on average (23% of their size). That missed our marks, but beat predicting no change between like cases. HSE06's isotropic hyperfine couplings were a median of 22% from 9 measured ones. That missed our marks, but beat predicting no change between like cases."], "members": [{"member": "6.1 Å into the Al₀.₂₅Ga₀.₇₅N from interface 1, the Ga face, (0001), of GaN under Al₀.₂₅Ga₀.₇₅N (at N230, which was bonded to three Ga and one Al)", "note": "Its own record counts from the other face of GaN, whose edge differs by -0.11 eV in HSE06.", "HSE06": 7.79, "HISS": 8.8, "r²SCAN": 7.35}, {"member": "4.1 Å into the Al₀.₂₅Ga₀.₇₅N from interface 2, the N face, (000-1), of GaN against Al₀.₂₅Ga₀.₇₅N (at N266, which was bonded to three Ga and one Al)", "HSE06": 7.88, "HISS": 8.89, "r²SCAN": 7.45}, {"member": "1.6 Å into the Al₀.₂₅Ga₀.₇₅N from interface 2, the N face, (000-1), of GaN against Al₀.₂₅Ga₀.₇₅N (at N294, which was bonded to three Ga and one Al)", "HSE06": 7.89, "HISS": 8.9, "r²SCAN": 7.46}, {"member": "0.9 Å into the GaN from interface 2, the N face, (000-1), of GaN against Al₀.₂₅Ga₀.₇₅N (at N3, which was bonded to three Ga and one Al)", "HSE06": 7.96, "HISS": 8.99, "r²SCAN": 7.51}, {"member": "3.6 Å into the GaN from interface 2, the N face, (000-1), of GaN against Al₀.₂₅Ga₀.₇₅N (at N39, which was bonded to four Ga)", "HSE06": 7.31, "HISS": 8.33, "r²SCAN": 6.82}, {"member": "6.2 Å into the GaN from interface 2, the N face, (000-1), of GaN against Al₀.₂₅Ga₀.₇₅N (at N67, which was bonded to four Ga)", "HSE06": 7.35, "HISS": 8.38, "r²SCAN": 6.85}], "agreement": {"margin": 0.05, "all methods": {"on_each_member's_sign": {"agree": 6, "disagree": 0}, "on_each_pair's_order": {"agree": 12, "disagree": 0, "too_close_to_tell": 3}}, "HISS against HSE06": {"on_each_member's_sign": {"agree": 6, "disagree": 0}, "on_each_pair's_order": {"agree": 13, "disagree": 0, "too_close_to_tell": 2}, "mean_difference": 1.02, "mean_absolute_difference_as_percent_of_the_mean_size": 13.2, "mean_absolute_difference_in_changes_between_members_as_percent_of_their_mean_size": 3.4}, "r²SCAN against HSE06": {"on_each_member's_sign": {"agree": 6, "disagree": 0}, "on_each_pair's_order": {"agree": 12, "disagree": 0, "too_close_to_tell": 3}, "mean_difference": -0.457, "mean_absolute_difference_as_percent_of_the_mean_size": 5.9, "mean_absolute_difference_in_changes_between_members_as_percent_of_their_mean_size": 10.9}}}]}